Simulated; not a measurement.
{"formula": "La3Mn4Sn4", "space_group": "Immm", "property": "magnetic ground state among collinear orders", "method": {"name": "r²SCAN", "program": "dft", "known_error": "On metals of V to Ni other than oxides and halides in our tests, it told rightly whether a magnet has a net moment or is an antiferromagnet in 82 of 96, made strong magnets' net moments 14% too large on average, and gave moments to 13 of 22 that have no magnetic order. Its competing phases and elements may have used one too. Put on one zero, their energies agreed within 0.13 meV per atom in nine of ten, but about one magnetic run in fifty ended in another state."}, "notes": ["The moments are spins alone, and a site's is that within a sphere whose radius is about 0.4 of its atom's shortest bond.", "The values with spin–orbit coupling rest on a further run, with no atom moved and the spins started along c. All the others leave it out.", "r²SCAN can give a metal moments that are too large, or that the real one lacks, and can choose the wrong order.", "r²SCAN's large moments on Mn made several metals' volumes over 5% too large in our tests."], "caution": "Some of these results are doubtful; see the notes after them.", "structure": {"cell": {"a": 4.711, "b": 7.553, "c": 15.347}, "sites": [["La", "2a", 0, 0, 0], ["La", "4j", 0.5, 0, 0.3733], ["Mn", "8l", 0, 0.3156, 0.3273], ["Sn", "4h", 0, 0.1954, 0.5], ["Sn", "4i", 0, 0, 0.2177]], "relaxed_in": "r²SCAN", "starting_structure": "a calculated one from the Open Quantum Materials Database"}, "values": {"magnetic_order": "antiferromagnetic", "kind_of_order_is_decided_in_this_method": true, "net_moment_μB_per_formula_unit": 0.0, "site_moments_μB": {"Mn": [4.05, -4.05]}, "with_spin_orbit": {"sizes_of_spin_moments_μB": {"Mn": 4.04}}, "without_it_on_the_same_k_points": {"sizes_of_spin_moments_μB": {"Mn": 4.05}}, "list_of_orders": [{"order": "the ground state's order (spins opposed in none of the Mn–Mn pairs at 2.77 Å, all at 3.59 Å, none at 4.78 Å and all at 5.24 Å)", "energy_meV_per_magnetic_atom": -103}, {"order": "spins opposed in none of the Mn–Mn pairs at 2.77 Å, all at 3.59 Å, none at 4.78 Å and none at 5.24 Å", "energy_meV_per_magnetic_atom": -101}, {"order": "spins opposed in none of the Mn–Mn pairs at 2.77 Å, half at 3.59 Å, none at 4.78 Å and all at 5.24 Å", "energy_meV_per_magnetic_atom": -48}, {"order": "spins opposed in none of the Mn–Mn pairs at 2.77 Å, half at 3.59 Å, all at 4.78 Å and all at 5.24 Å", "energy_meV_per_magnetic_atom": -44}, {"order": "spins opposed in all of the Mn–Mn pairs at 2.77 Å, half at 3.59 Å, all at 4.78 Å and none at 5.24 Å", "energy_meV_per_magnetic_atom": -15.7}, {"order": "parallel spins", "energy_meV_per_magnetic_atom": 0}]}, "ground_state": {"method": "r²SCAN", "program": "dft", "energy_above_hull_meV_per_atom": 0}, "notes_on_the_results": {"notes": ["By their coarse meshes of k-points, the list's energies can be several meV off.", "Spins are parallel out to 2.79 Å, and opposed in all of the Mn–Mn pairs at 3.49 Å and in none at 4.71 Å. The spins form alternating (001) layers, 2.4 to 5.3 Å apart.", "This is the lowest state found from 17 collinear starts. The list's distances and energies, per Mn, are from rougher runs with fewer k-points, on the structure relaxed from parallel spins. With the two compared states relaxed and with the full k-points, this state lies 109 meV per Mn below parallel spins. The list leaves out further states, from −43 up."]}}